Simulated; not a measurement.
{"formula": "CaRhF5", "space_group": "C2/c", "property": "Seebeck coefficient against doping and temperature", "of": {"carriers": "holes"}, "method": {"name": "Boltzmann equation at a constant relaxation time, on HSE06's bands with spin–orbit coupling, as our own script fitted them to its levels and r²SCAN's", "program": "The DFT code and BoltzTraP2 26.3.1", "known_error": "In our only tests with gaps over 1 eV in r²SCAN, on three oxides and TiCoSb, whose gaps reach 2.2 eV, it fell short of all 14 measured coefficients, typically by a third."}, "notes": ["BoltzTraP2 interpolated the bands from 504 k-points that symmetry leaves distinct, and misses further points near the edges by about 1 meV.", "Each mass is that of one parabolic band with as many holes and the same conductivity or Seebeck coefficient.", "While one sign of carrier conducts, the coefficient depends on how the relaxation time changes with energy, and not on its length. The second set of values has scattering in proportion to the density of states, which in doped crystals missed measurements by more, nearly always falling short, and sometimes had the wrong sign.", "Doping only moves the Fermi level in the static crystal's bands, which is crude at 10²¹ per cm³. Phonon drag and polarons are left out, and whether the crystal can be so doped or so heated isn't calculated.", "The remaining notes are on the crystal's structure and ground state.", "In our tests on compounds of Rh, Ir, Pd, Pt or Au with oxygen or a halogen, the gap in r²SCAN was typically 30 to 50% narrower than HSE06's, which may itself be too wide."], "caution": "Some of these results are doubtful; see the notes after them.", "values": {"net_doping_per_cm3": [1e+18, 1e+19, 1e+20, 1e+21], "seebeck_coefficient_microvolt_per_K": {"300 K": [774, 576, 377, 177], "600 K": [812, 613, 415, 214], "900 K": [840, 642, 443, 244]}, "seebeck_coefficient_with_scattering_by_density_of_states_microvolt_per_K": {"300 K": [739, 541, 345, 160], "600 K": [799, 601, 402, 204], "900 K": [837, 639, 440, 242]}, "seebeck_coefficient_by_axis_microvolt_per_K": {"best conducting": {"300 K": [777, 579, 380, 178], "600 K": [804, 606, 407, 204], "900 K": [830, 632, 433, 233]}, "second": {"300 K": [745, 547, 350, 167], "600 K": [866, 668, 470, 279], "900 K": [895, 697, 498, 300]}, "third": {"300 K": [752, 554, 358, 177], "600 K": [866, 668, 470, 278], "900 K": [889, 691, 492, 293]}}, "conductivity_over_relaxation_time_1e18_per_ohm_m_s": {"300 K": [0.0035, 0.035, 0.34, 3.2], "600 K": [0.0022, 0.022, 0.22, 2.0], "900 K": [0.0016, 0.016, 0.16, 1.5]}, "conductivity_over_relaxation_time_by_axis_1e18_per_ohm_m_s": {"best conducting": {"300 K": [0.0093, 0.093, 0.92, 8.7], "600 K": [0.0058, 0.058, 0.58, 5.3], "900 K": [0.0039, 0.039, 0.39, 3.6]}, "second": {"300 K": [0.00065, 0.0065, 0.064, 0.51], "600 K": [0.00048, 0.0048, 0.048, 0.46], "900 K": [0.00044, 0.0044, 0.044, 0.44]}, "third": {"300 K": [0.00045, 0.0045, 0.044, 0.36], "600 K": [0.00035, 0.0035, 0.035, 0.34], "900 K": [0.00032, 0.0032, 0.032, 0.31]}}, "fermi_level_below_the_valence_band_top_eV": {"300 K": [-0.18, -0.12, -0.06, 0.01], "600 K": [-0.41, -0.29, -0.17, -0.04], "900 K": [-0.65, -0.47, -0.29, -0.11]}, "conductivity_mass_in_electron_masses": {"300 K": [8.1, 8.1, 8.2, 8.8], "600 K": [13, 13, 13, 14], "900 K": [18, 18, 18, 19]}, "seebeck_mass_in_electron_masses": {"300 K": [8.8, 8.8, 8.7, 7.8], "600 K": [5.9, 5.9, 5.8, 5.4], "900 K": [4.9, 4.9, 4.9, 4.6]}, "highest_power_factor_over_relaxation_time_1e10_W_per_m_K2_s": {"300 K": 10, "600 K": 9.3, "900 K": 8.7}, "doping_at_that_power_factor_per_cm3": {"300 K": 9e+20, "600 K": 1e+21, "900 K": 1e+21}, "seebeck_coefficient_at_that_power_factor_microvolt_per_K": {"300 K": 191, "600 K": 214, "900 K": 244}, "gap_of_these_bands_eV": 3.11}, "structure": {"cell": {"a": 9.096, "b": 6.588, "c": 7.59, "beta": 114.59}, "sites": [["Ca", "4e", 0, 0.459, 0.25], ["Rh", "4a", 0, 0, 0], ["F", "4e", 0, 0.0925, 0.25], ["F", "8f", 0.0124, 0.2981, 0.9713], ["F", "8f", 0.2356, 0.0254, 0.6226]], "relaxed_in": "r²SCAN", "starting_structure": "a calculated one from the Alexandria database"}, "ground_state": {"method": "r²SCAN", "program": "dft", "energy_above_hull_meV_per_atom": 33, "magnetic_order": "none"}, "notes_on_the_results": {"notes": ["The holes are so heavy that they may hop rather than move in bands, which the calculation assumes.", "The bands are r²SCAN's, corrected by a fit to HSE06's own levels at 38 k-points. Near the edges the fit misses a point that is left out of it by about 1 meV, on average.", "The bands have a gap of 3.11 eV, against a gap of 1.26 eV in r²SCAN with spin–orbit coupling.", "Within 0.3 eV of their top, the valence bands have maxima at the zone-boundary point k = (1, 0, 0) (one valley), at the zone-boundary point k = (1, 0, 0) (one valley, 0.12 eV lower) and at the zone-boundary point k = (1, 0, 0) (one valley, 0.26 eV lower). Here k is in the reciprocal axes of the conventional cell. Valleys with a barrier of under 15 meV between them count as one.", "The values without an axis are for grains of all orientations side by side. In so low a symmetry the axes are the conductivity's principal ones, which are found anew at each doping and temperature. It can conduct under 5% as well along the third as it does at best, so the coefficient there is of little use.", "The highest power factor is sought among the dopings of 10¹⁷ to 10²¹ per cm³ that give the coefficient the carriers' own sign, and leave the Fermi level within 0.5 eV of the gap. At 600 and 900 K it is still rising at one of those limits."]}, "run_times": {"this_property": ["r²SCAN+SOC single point with band energies, 8 runs (14 atoms, 48 k-points): from 7 s (bands at 8 k-points) to 62 s (bands at 107 k-points) on 16 vCPUs, summing to 3.5 min.", "Gaussian-process model of a hybrid's correction to the bands, 3 runs: 2 to 4 s each on 4 vCPUs (Intel Xeon), summing to 8 s.", "HSE06+SOC single point with band energies, 2 runs (14 atoms, 18 k-points, light settings): 54 s (bands at 12 k-points) and 2.5 min (bands at 18 k-points) on 16 vCPUs.", "BoltzTraP2, band interpolation and Boltzmann transport (14 atoms, 8 bands, 504 irreducible k-points): 6 s on 4 vCPUs (Intel Xeon).", "BoltzTraP2, band interpolation and search for valleys (14 atoms, 8 bands, 504 irreducible k-points): 4 s on 4 vCPUs (Intel Xeon).", "Together these used 1.8 vCPU-hours."]}}